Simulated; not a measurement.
{"formula": "La3YBi2", "space_group": "P-4m2", "property": "orbital make-up of the electronic states", "method": {"name": "r²SCAN+rVV10, with Löwdin's projections of the states", "program": "our DFT code", "known_error": "In our tests on 61 crystals, our DFT code and VASP agreed within 0.05 eV on a centre and 1 point on a share nine times in ten, but another choice of orbitals often changes a share by 10 to 60% of itself, and typically moves a centre by 0.1 eV, or by 0.3 for an early metal's d and 0.7 for a metal's p."}, "notes": ["Our DFT code projects the states on free atoms' orbitals, made orthogonal by Löwdin's method, and our own script averages over energy, so counts and shares are approximate.", "A shell's centre is the mean energy of the middle 80% of its filled states, over all its element's atoms, and its marks are the means around their 10% and 90% points. Its count includes its share of the bonds, so a formally empty shell has one too.", "Energies are from the Fermi level, and states are counted down to −12 eV, or −17 for La 5d, Y 4d, Bi 6s and Bi 6p. A shell may have gaps between its marks, so its centre is a mean and needn't be a level. Weight in a distant band can pull a mark far out, and the centre too.", "Densities of states are of both spins, and are converged to about 5%, except beside narrow peaks and in dips. Those at the Fermi level are averaged over about 0.1 eV, so beside a steep edge they take in its tail.", "The rest of the states lies in shells that aren't named, such as most elements' outer s, or in no orbital, as between the atoms. Most metals' empty p shells aren't projected on, so their neighbours' counts and shares take in part of that weight.", "The d shells of La and Y are wide enough to take in part of the neighbours' states, so their weight in the filled states and at the Fermi level can be too high.", "The f shell of La is empty in the free atom, so its count is mixed in from other states, and its weight in the filled states and at the Fermi level depends much on the projection.", "These states are calculated without spin–orbit coupling, which would split Bi 6p."], "caution": "The crystal's structure or ground state is in some doubt; see the notes after the results.", "values": {"filled_shells": {"La 5d": {"electrons_per_atom": 2.2, "centre_eV": -1.57, "lower_mark_eV": -5.0, "upper_mark_eV": -0.3}, "La 4f": {"electrons_per_atom": 0.1, "centre_eV": -1.38, "lower_mark_eV": -3.5, "upper_mark_eV": -0.2}, "Y 4d": {"electrons_per_atom": 2.0, "centre_eV": -1.25, "lower_mark_eV": -4.2, "upper_mark_eV": -0.2}, "Bi 6s": {"electrons_per_atom": 1.6, "centre_eV": -10.99, "lower_mark_eV": -11.2, "upper_mark_eV": -10.8}, "Bi 6p": {"electrons_per_atom": 3.6, "centre_eV": -2.64, "lower_mark_eV": -3.5, "upper_mark_eV": -1.7}}, "states_at_the_fermi_level_per_eV_per_atom": 0.76, "mean_states_per_eV_per_atom_in_ranges_from_the_fermi_level": {"−1.5 to 0 eV": 0.68, "−0.3 to 0 eV": 0.71, "0 to 0.3 eV": 0.87, "0 to 1.5 eV": 1.25}, "shares_at_the_fermi_level_percent": {"La 5d": 60, "Y 4d": 20, "Bi 6p": 6, "La 4f": 5, "the rest": 9}, "states_at_the_fermi_level_per_eV_per_atom_of_its_element": {"La 5d": 0.92, "La 4f": 0.078, "Y 4d": 0.9, "Bi 6s": 0.009, "Bi 6p": 0.13}}, "structure": {"cell": {"a": 4.69, "c": 9.154}, "sites": [["La", "1a", 0, 0, 0], ["La", "2g", 0, 0.5, 0.357], ["Y", "1b", 0.5, 0.5, 0], ["Bi", "2g", 0, 0.5, 0.7293]], "relaxed_in": "r²SCAN+rVV10", "starting_structure": "a calculated one from the Alexandria database"}, "ground_state": {"method": "r²SCAN+rVV10", "program": "our DFT code", "energy_above_hull_meV_per_atom": 44, "magnetic_order": "ferrimagnetic", "kind_of_order_is_decided_in_this_method": false}, "notes_on_the_results": {"notes": ["Within 1.5 eV of the Fermi level the density of states, per eV and atom and averaged over about 0.1 eV, is highest (3.68) at the upper end of that range. Within 1.5 eV of the Fermi level it is lowest (0.099) at −1.35 eV.", "The remaining notes are on the crystal's structure and ground state.", "The magnetic order is undecided, since the lowest states are too close to rank with confidence. DFT often gives a metal weak moments that the real one lacks, so this one's may not be real."]}, "run_times": {"this_property": ["Our DFT code, r²SCAN+rVV10 single point with density of states (6 atoms, 256 k-points, 1,372-point k-mesh for the density of states, spin-polarised): 54 s on 16 vCPUs (AMD EPYC)."]}}